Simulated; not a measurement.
{"formula": "BaAgBi", "space_group": "P6_3/mmc", "property": "electron–phonon coupling and superconductivity", "method": {"name": "An attempt at harmonic phonons and their coupling to the electrons by linear response in PBEsol, with spin–orbit coupling, and then at the isotropic Eliashberg equations, with an assumed μ* of 0.13, the conventional value (arXiv:cond-mat/9604124), which we take at the phonons' root mean square energy", "program": "dft"}, "notes": ["The second relaxation and the linear response have no dispersion forces.", "The second relaxation has no spin–orbit coupling.", "It's in PBEsol since we don't run r²SCAN's linear response with spin–orbit coupling."], "caution": "Some of these results are doubtful; see the notes after them.", "values": {"electron_phonon_coupling_lambda": null, "superconducting_temperature_K": null}, "structure": {"cell": {"a": 4.956, "c": 9.218}, "sites": [["Ba", "2a", 0, 0, 0], ["Ag", "2c", "1/3", "2/3", 0.25], ["Bi", "2d", "1/3", "2/3", 0.75]], "relaxed_in": "r²SCAN+rVV10", "starting_structure": "a measured one from the Crystallography Open Database"}, "ground_state": {"method": "r²SCAN+rVV10", "program": "dft", "energy_above_hull_meV_per_atom": 0, "magnetic_order": "none"}, "notes_on_the_results": {"notes": ["No value is given. It is a semimetal or a poor metal, with a plasma energy of 0.8 eV in PBEsol, whose few carriers depend too much on the functional and the mesh.", "The run for the linear response has 3.4 times as many states at the Fermi level as the ground state's, so its coupling could be that of another state. Relaxed again, its volume is 2.2% smaller. The run's numbers follow all the same. They may be far off.", "The DFT code relaxed the crystal again in PBEsol, where its volume is 2.2% smaller. Linear response gave its harmonic phonons and their coupling to the electrons, with spin–orbit coupling, on a mesh that stands for a supercell 15 Å wide. The electrons' smearing of 0.4 eV, with which the phonons were calculated, can hide a weak charge-density wave. For the sums over the Fermi surface, the phonons and their coupling were interpolated onto a much denser mesh.", "Coupling: λ = 0.08, with 0.07 states per eV per atom at PBEsol's Fermi level. The phonons that couple have a logarithmic mean of 7.1 meV and a root mean square of 8.9 meV, so λ⟨ω²⟩ = 6 meV². That product goes inversely as the mass of the atoms that move, so it weighs light atoms most, and compares the strength of scattering only between crystals of like masses. The highest phonon is 17.0 meV.", "Phonons under 8.3 meV give half of λ. By wavevector, the 6% of the zone that couples most strongly gives half. The three lowest of the 18 branches give 25%. By the atoms that move, Ba gives 0.03, Ag gives 0.03 and Bi gives 0.03.", "Transition: the isotropic Eliashberg equations give none down to 0.1 K with an assumed repulsion of μ* = 0.13, or even 0.10.", "The coupling makes the electrons 1 + λ = 1.08 times as heavy, and with that their heat capacity over the temperature is γ = 0.51 mJ/(mol K²) per formula unit. The bands alone give a plasma energy of E = 0.8 eV and a Fermi speed of v = 0.35 × 10⁶ m/s, in the mean over directions. With no isotropic transition, no gap, penetration depth or coherence length is given.", "With an eighth of the points on the mesh for the Fermi surface, λ comes out 8% lower. That is usually mostly the coarser mesh's own error, and no error bar. The full mesh's density of states is within 3% of the converged one. The phonons' own mesh wasn't refined. At q = (0.5, 0, 0) and q = (0.5, 0, 0.5) in the reciprocal axes of the cell that is given, where a distortion would double the primitive cell, the phonons are merely interpolated, so an instability there could be missed.", "The remaining notes are on the crystal's structure and ground state.", "The ground state's bands, in r²SCAN+rVV10, touch or overlap only slightly, and that functional can close a real gap."], "on_the_method": {"known_error": "In our tests on 11 heavy superconductors it gave 0.4 to 3.4 times the measured transition temperatures, and typically 0.8 times. Those runs had passed the checks that this one failed."}}, "run_times": {"this_property": ["PBEsol single point, 2 runs (6 atoms): 5 s (75 k-points) and 10 s (600 k-points) on 4 vCPUs (Intel Xeon).", "PBEsol relaxation (6 atoms, 256 k-points, 5 steps): 12 s on 4 vCPUs (Intel Xeon).", "PBEsol+SOC DFPT electron–phonon coupling with its ground state, Boltzmann resistivity and Eliashberg equations (6 atoms, 144 k-points, 18-point q-mesh, 3,888-point fine k- and q-mesh): 27 min on 60 vCPUs (AMD EPYC).", "Together these used 28 vCPU-hours."]}}